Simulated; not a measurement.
{"molecule": "Ag(PH3)", "what": "The cross section and rate for the ionisation of (phosphine)silver by electrons, with its polarisability, in the gas", "formula": "H3AgP", "ligands": {"PH3": "phosphine"}, "about": "Each species is calculated as one molecule in vacuum, in its lowest form found. Molecules are chosen to fill series, and some have never been made.", "series": ["The ions of M(PH3), in the gas", "The ions of AgL (L neutral), in the gas"], "method": {"structure": "The lowest form found of the neutral, a doublet, from starts that the learned potential OrbMol-v2 proposed. It was relaxed in ωB97X-D3(BJ), in PySCF.", "cross_section": "The binary-encounter-Bethe (BEB) model of Kim and Rudd (Phys. Rev. A 50, 3954), a formula with no fitted constant, on the binding and kinetic energies of Hartree–Fock orbitals from PySCF 2.15.1. Those are in def2-TZVP. The level with the largest share (97%) of the orbital that ωB97X-D3(BJ)'s ion lacks is moved to ωB97M-V's vertical ionisation energy, as is any that lies above that, and the others keep Hartree–Fock's energies, which are often too deep. The rates depend strongly on those levels, so they're rougher than the peak. It's the total over all the ions that a collision gives, but leaves out excitation followed by autoionisation. Orbitals of like energies are listed together. Atoms beyond Ne have that basis uncontracted, and SBKJC core potentials, after Huo and Kim (Chem. Phys. Lett. 319, 576). Ionisation from those cores is left out.", "on_G₀W₀'s_levels": "The same sum, on ωB97X-D3(BJ)'s orbitals in that basis, with their binding energies from PySCF's G₀W₀ (density-fitted, by analytic continuation), and with no level moved. Each estimates a band of the photoelectron spectrum, without spin–orbit coupling, though beyond about 20 eV a real band often breaks up into satellites. Levels that DFT puts deeper than 40 eV only keep DFT's energies, and are marked so. A level's make-up is Löwdin's, in the free atoms' orbitals. Each spin has levels of its own, which only roughly stand for the ion's multiplets.", "dipole_and_polarisability": "ωB97M-V without its VV10 term, in PySCF, with all electrons in x2c-TZVPPall and diffuse functions. The polarisability is the electronic part alone, from the dipole in small static fields."}, "checks_against_measurements": ["On 1 measured peak cross section of a transition metal's compound, BEB on Hartree–Fock's levels is off by 0.30 Å² (2.0%), but that is too few to judge. BEB on G₀W₀'s levels is off by 9.7%.", "The rates, and the cross sections away from the peak, aren't checked.", "On 23 measured first photoelectron bands of transition metals' compounds (mostly closed shells), G₀W₀ is off by a mean of 0.25 eV (2.6%) and at most 0.7 eV, which passes the limit of 5% that was set beforehand. Their deeper levels aren't checked.", "On 16 measured polarisabilities (of hydrides, halides, three metallocenes and OsO4), ωB97M-V is off by a mean of 0.31 Å³ (3.6%), which passes the limit of 6% that was set beforehand, as do its trends. It had no case like this one, so this counts as unchecked."], "vertical_ionisation_energy_eV": {"ωB97M-V": 5.7, "PBE0-D3(BJ)": 5.92, "r²SCAN-D4": 6.08, "B2GP-PLYP-D3(BJ)": 5.88, "CCSD(T)": 5.93}, "Hartree–Fock_orbitals_[binding_eV,kinetic_eV,electrons]": [[5.2, 9.3, 1, "moved to the ionisation energy"], [11.1, 40.3, 1], [11.4, 41.2, 1], [13.6, 91.7, 8], [14.6, 66.6, 2], [15.5, 18.5, 4], [24.5, 10.2, 2], [74.1, 75.7, 6], [115.8, 50.6, 2]], "BEB_cross_section_Å²": {"8 eV": 1.14, "10 eV": 1.9, "12 eV": 2.49, "15 eV": 3.44, "20 eV": 5.51, "30 eV": 8.12, "50 eV": 9.93, "70 eV": 10.1, "100 eV": 9.67, "200 eV": 7.67, "500 eV": 4.58, "1000 eV": 2.81}, "its_peak": {"eV": 64, "Å²": 10.1}, "BEB_rate_coefficient_for_Maxwellian_electrons_m³_per_s": {"kT = 2 eV": {"value": 2.4e-15, "with_the_methods'_highest_and_lowest_ionisation_energies": [1.8e-15, 2.4e-15]}, "kT = 3 eV": {"value": 8.4e-15, "with_the_methods'_highest_and_lowest_ionisation_energies": [6.8e-15, 8.4e-15]}, "kT = 5 eV": {"value": 2.9e-14, "with_the_methods'_highest_and_lowest_ionisation_energies": [2.5e-14, 2.9e-14]}, "kT = 10 eV": {"value": 9.6e-14, "with_the_methods'_highest_and_lowest_ionisation_energies": [9e-14, 9.6e-14]}}, "on_G₀W₀'s_levels": {"G₀W₀_levels_[binding_eV,kinetic_eV,electrons,make-up]": [[5.7, 12.3, 1, "82% Ag 5s"], [10.2, 60.0, 1, "53% Ag 4d, 31% P 3p"], [10.4, 61.0, 1, "55% Ag 4d, 29% P 3p"], [11.4, 90.9, 8, "99% Ag 4d"], [12.8, 45.0, 2, "44% Ag 4d, 42% P 3p"], [14.7, 17.3, 4, "50% H 1s, 46% P 3p"], [21.8, 10.2, 2, "58% P 3s, 38% H 1s"], [64.5, 76.2, 6, "100% Ag 4p", "DFT's"], [102.3, 51.5, 2, "100% Ag 4s", "DFT's"]], "BEB_cross_section_Å²": {"8 eV": 0.997, "10 eV": 1.68, "12 eV": 2.42, "15 eV": 3.89, "20 eV": 6.39, "30 eV": 9.44, "50 eV": 11.5, "70 eV": 11.7, "100 eV": 11.2, "200 eV": 8.84, "500 eV": 5.26, "1000 eV": 3.21}, "its_peak": {"eV": 66, "Å²": 11.7}, "BEB_rate_coefficient_for_Maxwellian_electrons_m³_per_s": {"kT = 2 eV": 2.2e-15, "kT = 3 eV": 8.4e-15, "kT = 5 eV": 3.1e-14, "kT = 10 eV": 1.1e-13}, "agreement": "Its first level, at 5.71 eV, is within 1% of ωB97M-V's vertical ionisation energy. Its peak is 15% above that on Hartree–Fock's levels, and its rate at kT = 3 eV is within 1% of theirs."}, "in_ωB97M-V": {"dipole_moment_D": 3.88, "mean_polarisability_Å³": 15.7}, "atoms_in_ωB97X-D3(BJ)_Å": "Ag 0.000 0.000 0.000; P -0.737 1.502 -1.951; H -1.977 2.173 -1.912; H -0.880 0.960 -3.245; H 0.044 2.616 -2.322", "run_times": ["ωB97X-D3(BJ) relaxations of a neutral species, with its vibrations, and its single points in four functionals and with spin–orbit coupling, and its ions at that structure, its Hartree–Fock orbitals and its dipole in small fields, in PySCF (5 atoms): 276 s on 4 vCPUs (AMD EPYC).", "ωB97X-D3(BJ) single points of a neutral and its cation, with the neutral's Hartree–Fock orbitals and G0W0 levels, in PySCF (5 atoms): 36 s on 4 vCPUs (AMD EPYC)."]}